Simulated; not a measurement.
{"material": "A free film of wurtzite (P6₃mc) AlN with (0001) faces, 6 layers of cations thick, in a 2×2 cell, at its crystal's own lattice, with 1 × (NH2⁻ added on the polarisation's positive face and H⁺ added on its negative one) in the cell", "series": ["A free film of wurtzite (P6₃mc) AlN with (0001) faces, 6 layers of cations thick, in a 2×2 cell, at its crystal's own lattice. What changes is what cancels the polarisation's bound charge.", "A free film of a compound in the phase wurtzite (P6₃mc) with (0001) faces, 6 layers of cations thick, in a 2×2 cell, at its crystal's own lattice, with 1 × (NH2⁻ added on the polarisation's positive face and H⁺ added on its negative one) in the cell. What changes is the compound.", "A free film of wurtzite (P6₃mc) AlN with (0001) faces, 6 layers of cations thick, in a 2×2 cell, at its crystal's own lattice, with n × (NH2⁻ added on the polarisation's positive face and H⁺ added on its negative one) in the cell. What changes is the number n."], "method": "Plane-wave PAW DFT in VASP 6.6.1, with static nuclei and a 600 eV cutoff, on a neutral periodic film of Al24N25H3 with 14 Å of vacuum and a dipole correction. It was cut from the crystal's r²SCAN+rVV10 structure (indexed on a cell of 3.102, 3.102 and 4.970 Å at 90.0°, 90.0° and 120.0°), with a face of 6.203 × 6.203 Å at 60.0°. Energies are on a 3×3 k-mesh. There is no vibrational energy, substrate or electrode. The learned potential PET-MAD, with an electrostatic term of ours, relaxed 824 arrangements of a face on 1 cut of the crystal, with the inside held, and then 28 whole films. With its steps, r²SCAN+rVV10 relaxed 4 structures, and this is the lowest that keeps the phase. The others ended -2.63, -2.64 and -2.75 eV from it. One that only DFT keeps may have little or no barrier against leaving its phase. No larger cell was searched, and no other phase unless the film fell into it. Its cations were cut only as they can be in the face's smallest cell. Every atom was free, with no symmetry. The other functionals' values are single points on that structure and on its crystal's. By our own marks, a film keeps its phase if at most a twentieth of its middle layers' bonds break, as few are new, and as vectors they lie within 0.28 Å of the crystal's on average. A bond that moves by over 1.2 Å counts as broken.", "known_errors": ["We have no measured energy for this sort of ending.", "The crystals' ionisation energies in HSE06, one-shot or self-consistent, against 9 from photoemission on oxides and GaN: 7% off on average (our mark is 10%), and 3 are too large in size; the changes between them are 71% off (mark 50%), and 24 of 27 go the right way. This missed our marks.", "A search with twice the effort, from another seed, found a lower form, by over 0.02 J/m², in 3 of 34 films with an ending or moved ions that keep their phase. The largest gain was 0.09 J/m², or 8% of their mean surface energy.", "The records give the forms so found, but a film with no such start may have missed as much.", "With hydrogen on the faces, the levels depend on which of several nearly tied arrangements is lowest. In 33 of our first 94 watered films with several forms, those within 0.1 eV of each other differed by over 0.5 eV in the vacuum's step, and by up to 1.9 eV, or 30% of an ionisation energy.", "In PBEsol, Quantum ESPRESSO's energies for each area differ from VASP's by 1.1% on average, in 82 of our bare films.", "On average over the 39 of our bare AlN films that had both, one-shot HSE06 differs from self-consistent HSE06 by 0.2% in the energy for each area, +0.12 eV (+1.9%) in the ionisation energy and +0.01 eV (+0.3%) in the gap."], "doubts": ["Some of these results are doubtful; see the notes after them."], "thickness_at_the_crystal's_density_nm": 1.49, "r²SCAN+rVV10_phase": "Of the 48 bonds that its middle has as cut, it has broken 0, and it has made 0 new. As vectors they lie 0.11 Å from the crystal's. The coordination there is 3.9. So it keeps its phase. It is only metastable, as another film that was found lies 2.75 eV a cell (114 meV per cation) lower in r²SCAN+rVV10, at the same lattice. Of the 48 bonds that that one's middle has as cut, it has broken 9, and it has made 5 new. As vectors they lie 0.49 Å from the crystal's. The coordination there is 3.9. So it has left its phase, as it was cut. Of the compound's crystals that we calculated, each turned and strained to fit, the nearest to its middle is body-centred tetragonal (P4₂/mnm), with the atoms a root-mean-square 0.25 Å off, and the next is layered hexagonal (P6₃/mmc), at 0.27 Å. That is no close fit.", "energies": {"about": "The film's energy over that of its crystal and the gases, for the area of its two faces, so it's their mean. The cell takes up 1 NH3, as free molecules at 0 K.", "excess_energy_J_per_m2": {"r²SCAN+rVV10": 2.697, "r²SCAN": 2.552, "PBEsol": 2.401, "LDA": 2.413, "spread_as_percent_of_the_main_value": 11}, "the_compound's_usual_phase": "wurtzite (P6₃mc)", "the_film's_energy_over_that_phase's_crystal_and_the_gases_meV_per_cation": {"r²SCAN+rVV10": 467.5, "r²SCAN": 442.3, "PBEsol": 416.2, "LDA": 418.2}, "energy_of_the_change_from_the_bare_film_eV": {"for": "each pair of charges", "r²SCAN+rVV10": -5.43, "r²SCAN": -5.321, "PBEsol": -5.036, "LDA": -5.4, "methods_agree_on_the_sign": "yes"}}, "r²SCAN+rVV10_stress": {"about": "The film's stress beyond its crystal's, as the mean of its two faces. It's positive where a face would shrink, and x is along the cell's first axis.", "excess_stress_N_per_m": {"xx": -4.38, "yy": -3.51, "xy": -0.76}}, "r²SCAN+rVV10_polarisation": {"the_crystal's_bound_charge_by_formal_charges": "2.84 e on each face of the cell (136 μC/cm²), positive on the top", "opposite_charge_of_the_moved_ions_e": 1, "cations'_mean_shift_against_the_anions_along_x_y_and_the_normal_A": {"in_the_crystal": [0.0, 0.0, 0.588], "in_the_film's_middle": [0.0, 0.0, 0.465]}, "about_that_shift": "The film's is the crystal's, plus the mean change in each middle cation's offset from the centre of the 5 anions that are its nearest in the unstrained crystal.", "that_shift_in_the_middle_along_the_crystal's_as_percent_of_it": 79}, "levels_eV": {"the_top's_vacuum_over_the_bottom's": {"r²SCAN+rVV10": -2.95, "r²SCAN": -3.03, "PBEsol": -2.85, "LDA": -2.88}, "a_triplet's_energy_over_this_state_in_r²SCAN+rVV10": "about -0.5. "}, "r²SCAN+rVV10_structure": {"about": "Coordinations are Hoppe's effective ones, with their weighted bond lengths. An anion's charge is Bader's, with its hydrogens'. A face's anions are those down to 1.2 Å under its outer layer of cations.", "space_group_within_0.05_A": "P1", "its_cut_leaves_two_like_faces": false, "the_crystal": {"coordination": 4.0, "bond_A": 1.888, "bader_charge_e": 2.42, "anions": ["8 N on 4 cations at 1.89 Å, -2.42 e"]}, "layers_of_cations_from_the_top": {"coordination": [3.5, 3.9, 3.8, 3.9, 3.9, 3.8], "bond_A": [1.887, 1.871, 1.869, 1.872, 1.868, 1.851], "bader_charge_e": [2.25, 2.42, 2.42, 2.42, 2.42, 2.42]}, "spacings_between_them_A": [2.408, 2.456, 2.436, 2.44, 2.425], "their_changes_from_the_crystal's_percent": [-3.1, -1.1, -2.0, -1.8, -2.4], "each_face's_anions_and_any_foreign_ones_inside": {"top": ["4 N on 4 cations at 1.90 Å, -2.44 e", "1 NH2 on 2 cations at 2.04 Å, -0.91 e"], "bottom": ["3 N on 3 cations at 1.81 Å, -2.16 e", "1 NH on 3 cations at 1.89 Å, -1.63 e"]}, "cell_A": [[6.203, 0.0, 0.0], [3.102, 5.372, 0.0], [0.0, 0.0, 30.0]], "fractional_positions": {"H": "0.0167 0.5153 0.7662; 0.8654 0.3641 0.7659; 0.1668 0.1669 0.2338", "N": "0.9415 0.4403 0.7454; 0.3423 0.8414 0.6820; 0.8310 0.8289 0.6752; 0.3299 0.3299 0.6751; 0.8242 0.3232 0.6717; 0.1710 0.6703 0.6004; 0.6678 0.6648 0.5931; 0.1656 0.1667 0.5929; 0.6649 0.1636 0.5922; 0.3319 0.3365 0.5133; 0.8370 0.8308 0.5129; 0.3341 0.8325 0.5128; 0.8331 0.3330 0.5125; 0.1677 0.1666 0.4329; 0.6666 0.1668 0.4316; 0.6672 0.6664 0.4313; 0.1683 0.6664 0.4310; 0.8339 0.8335 0.3515; 0.8392 0.3304 0.3511; 0.3317 0.8386 0.3509; 0.3317 0.3304 0.3509; 0.1679 0.6664 0.2744; 0.6676 0.6662 0.2744; 0.6676 0.1668 0.2743; 0.1675 0.1665 0.2679", "Al": "0.6932 0.6418 0.6967; 0.1428 0.1922 0.6967; 0.6619 0.1611 0.6929; 0.1714 0.6702 0.6763; 0.3429 0.8421 0.6120; 0.8251 0.8362 0.6102; 0.3371 0.3241 0.6100; 0.8308 0.3297 0.6094; 0.1683 0.6682 0.5292; 0.6676 0.6657 0.5285; 0.1663 0.1666 0.5283; 0.6671 0.1656 0.5281; 0.3338 0.3353 0.4476; 0.8324 0.3340 0.4475; 0.3347 0.8315 0.4474; 0.8353 0.8322 0.4467; 0.1676 0.1666 0.3686; 0.6672 0.1665 0.3653; 0.6674 0.6667 0.3651; 0.1676 0.6666 0.3649; 0.8299 0.3352 0.2856; 0.3365 0.8288 0.2855; 0.3366 0.3353 0.2855; 0.8342 0.8332 0.2839"}}, "notes_on_the_results": {"doubts": ["The gap of the film is closed in r²SCAN+rVV10, so electrons may have moved between its faces or into empty states. Its k-mesh is then too coarse, so its energies and the vacuum's step are unsure, and no band edge is given.", "A triplet of the film lies 0.50 eV lower in r²SCAN+rVV10. The values are those without spin.", "By formal charges, the crystal's polarisation and any moved ions leave over 11 μC/cm² on each face. So its energy and stress include those of the field and the changed polarisation throughout it, and aren't its faces' own.", "Any faces with which it leaves its phase are passed over, so its faces needn't be those that it has at other thicknesses.", "The bare film that its change counts from is only metastable, 0.69 J/m² over one that has left the phase, in r²SCAN+rVV10.", "No barrier towards the lower film was calculated, so this one may only rest on a shoulder on the way there."]}, "run_times": ["a crystal's r²SCAN+rVV10 relaxation in VASP, with steps from PET-MAD, 4 runs (2 to 4 atoms): 84 to 162 s each on 8 vCPUs (AMD EPYC).", "a search of the faces with the learned potential PET-MAD, 5 runs (12 to 52 atoms): 251 to 740 s each on 16 vCPUs (Intel Xeon).", "a film's r²SCAN+rVV10 relaxation in VASP, with steps from PET-MAD, 8 runs (52 atoms): 710 to 2,985 s each on 16 vCPUs (AMD EPYC, Intel Xeon).", "relaxations with the learned potential PET-MAD (52 atoms): 63 s on 8 vCPUs (AMD EPYC).", "a film's single points in VASP, in r²SCAN+rVV10, r²SCAN, PBEsol and the LDA, with Bader's charges by critic2 (52 atoms): 3,008 s on 16 vCPUs (AMD EPYC).", "a film's r²SCAN+rVV10 single point in VASP, as a triplet (52 atoms): 697 s on 16 vCPUs (AMD EPYC).", "a crystal's single points in VASP, in r²SCAN+rVV10, r²SCAN, PBEsol and the LDA, with Bader's charges by critic2, 3 runs (4 to 16 atoms): 78 to 229 s each on 8 vCPUs (AMD EPYC).", "a film's r²SCAN+rVV10 relaxation in VASP, with steps from PET-MAD, 2 runs (12 atoms): 295 to 1,958 s each on 8 vCPUs (AMD EPYC).", "a film's single points in VASP, in r²SCAN+rVV10, r²SCAN, PBEsol and the LDA, with Bader's charges by critic2 (12 atoms): 979 s on 8 vCPUs (AMD EPYC).", "a film's r²SCAN+rVV10 single point in VASP, as a triplet (12 atoms): 852 s on 8 vCPUs (AMD EPYC).", "a molecule's r²SCAN+rVV10 relaxation in VASP, and its single points in the other functionals (4 atoms): 344 s on 16 vCPUs (Intel Xeon).", "a crystal's r²SCAN+rVV10 relaxation in VASP, with steps from PET-MAD (8 atoms): 309 s on 16 vCPUs (AMD EPYC).", "a crystal's one-shot HSE06 single point in VASP, after one in r²SCAN+rVV10, 2 runs (4 to 16 atoms): 73 to 93 s each on 8 vCPUs (AMD EPYC)."]}